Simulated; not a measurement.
{"formula": "YPtZn3", "space_group": "Cmcm", "property": "plasma frequency and Fermi velocity", "method": {"name": "r²SCAN", "program": "The DFT code and BoltzTraP2 26.3.1", "known_error": "In our tests on 28 metals, its plasma frequencies missed the measured ones by 13% in the median and were mostly too high, most of all in the magnets Fe and FeSn, at 1.7 and 2.6 times the measured."}, "notes": ["BoltzTraP2 interpolated the bands from 3564 irreducible k-points. The sums over the Fermi surface are at 300 K, without spin–orbit coupling. The plasma frequency is Drude's, unscreened. All electrons are taken to have one mean free path λ, which isn't calculated. Correlations that make electrons heavier are left out."], "structure": {"cell": {"a": 5.569, "b": 11.596, "c": 5.558}, "sites": [["Y", "4c", 0, 0.2495, 0.25], ["Pt", "4c", 0, 0.6491, 0.25], ["Zn", "4c", 0, 0.8647, 0.25], ["Zn", "8e", 0.2556, 0, 0]], "relaxed_in": "r²SCAN", "starting_structure": "a calculated one from the Alexandria database"}, "values": {"plasma_frequency_eV": 5.6, "rms_fermi_velocity_1e5_m_per_s": 6.63, "resistivity_times_mean_free_path_1e-16_ohm_m2": 11.0, "lowest_plasma_frequency_eV": 5.16, "highest_plasma_frequency_eV": 5.91, "resistivity_times_mean_free_path_along_best_axis_1e-16_ohm_m2": 9.88, "resistivity_times_mean_free_path_along_worst_axis_1e-16_ohm_m2": 13.0}, "ground_state": {"method": "r²SCAN", "program": "dft", "energy_above_hull_meV_per_atom": 51, "magnetic_order": "none"}, "notes_on_the_results": {"notes": ["The plasma frequency is 5.91 eV along c, 5.71 along a and 5.16 along b, with a root mean square of 5.60. On their own k-mesh, these sums have 0.49 states per eV and atom at the Fermi level.", "The resistivity times λ is 9.88 × 10⁻¹⁶ Ω m² along c, 10.7 along a and 13.0 along b, with a harmonic mean of 11.0."]}, "run_times": {"this_property": ["r²SCAN single point with band energies, 10 runs (10 atoms, 256 k-points): from 5 s (bands at 83 k-points) to 41 s (bands at 1,782 k-points) on 16 vCPUs, summing to 3.3 min.", "BoltzTraP2, band interpolation and Boltzmann transport, 4 runs (10 atoms, 6 bands): from 6 s (83 irreducible k-points) to 14 s (1,269 irreducible k-points) on 4 vCPUs (Intel Xeon), summing to 35 s.", "BoltzTraP2, band interpolation and Boltzmann transport (10 atoms, 6 bands, 3,564 irreducible k-points): 90 s on 32 vCPUs (AMD EPYC).", "Together these used 1.7 vCPU-hours."]}}